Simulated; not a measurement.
{"series": "The size of Co on a site in metals", "what_changes": "the host", "about": "These values are gathered from the members' own records, and the series may have further members that aren't given here. A pair of members is compared in the methods that have both. The methods disagree on it if two put it in opposite orders, each by more than any stated margin, and it's otherwise too close to tell if one is within that margin. Signs are counted likewise. A percentage is null where the mean size is within the margin. Agreement between methods doesn't show that they're right.", "quantities": [{"quantity": "the relaxation volume, in Å³", "methods_and_checks": ["Plane-wave PAW DFT, from supercells' stresses, with each method on its own lattice. On about 4×4×4 k-points the main method (PBEsol, or RPBE in Fe, Co and Ni) missed 63 measured volumes of solutes and vacancies in elemental metals by just over 25% of their mean size on average, with every clear sign right, which narrowly fails a mark that was set beforehand. It was worst in iron and for both vacancies that were checked, whose contractions came out about twice the measured ones. No compound was checked. The series' departures from straight lines depend on the k-mesh, and are unsure."], "members": [{"member": "bcc Fe", "RPBE": 1.4, "PBEsol": 0.8}, {"member": "bcc Nb", "PBEsol": -8.1, "r²SCAN": -7.2, "RPBE": -8.2}, {"member": "bcc Ta", "PBEsol": -7.7, "r²SCAN": -7.1, "RPBE": -8.0}, {"member": "bcc W", "PBEsol": -3.9, "r²SCAN": -3.4, "RPBE": -3.6}, {"member": "fcc Ag", "note": "In this host even 6×6×6 k-points leave a solute's relaxation volume somewhat uncertain.", "PBEsol": -5.4, "r²SCAN": -4.4, "RPBE": -5.9}, {"member": "fcc Al", "PBEsol": -13.1, "r²SCAN": -11.1, "RPBE": -12.9}, {"member": "fcc Au", "PBEsol": -5.1, "r²SCAN": -4.3, "RPBE": -4.9}, {"member": "fcc Cu", "PBEsol": -1.2, "r²SCAN": 0.5, "RPBE": -0.9}, {"member": "fcc Ir", "PBEsol": -3.2, "r²SCAN": -2.3, "RPBE": -2.7}, {"member": "fcc Ni", "RPBE": 0.0, "PBEsol": 0.0}, {"member": "fcc Pt", "PBEsol": -3.5, "RPBE": -3.3}, {"member": "fcc Rh", "PBEsol": -2.4, "r²SCAN": -1.8, "RPBE": -2.2}, {"member": "hcp Ru", "PBEsol": -2.9, "r²SCAN": -2.3, "RPBE": -2.8}, {"member": "hcp Ti", "PBEsol": -8.1, "r²SCAN": -7.0, "RPBE": -7.9}], "agreement": {"margin": 0.7, "PBEsol against RPBE": {"on_each_member's_sign": {"agree": 13, "disagree": 0, "too_close_to_tell": 1}, "on_each_pair's_order": {"agree": 80, "disagree": 0, "too_close_to_tell": 11}, "mean_difference": -0.136, "mean_absolute_difference_as_percent_of_the_mean_size": 5.7, "mean_absolute_difference_in_changes_between_members_as_percent_of_their_mean_size": 7.3}, "r²SCAN against RPBE": {"on_each_member's_sign": {"agree": 10, "disagree": 0, "too_close_to_tell": 1}, "on_each_pair's_order": {"agree": 48, "disagree": 0, "too_close_to_tell": 7}, "mean_difference": 0.873, "mean_absolute_difference_as_percent_of_the_mean_size": 16.0, "mean_absolute_difference_in_changes_between_members_as_percent_of_their_mean_size": 14.9}}}]}